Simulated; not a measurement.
{"formula": "Nb3SI3Br3Cl", "space_group": "P3m1", "property": "one free layer's structure and bands, and the energy to peel it off the crystal", "method": {"name": "r²SCAN+rVV10, with HSE06 for the gap that is marked so", "program": "dft", "known_error": "In our tests its exfoliation energies lay within the wide scatter of measurements for three crystals and 35% under the one measurement for a fourth, the gaps of 11 monolayers were on average a fifth narrower than tunnelling spectra give on a substrate (which itself narrows them), and the ionisation energies of three dichalcogenides were within 0.15 eV of the usual values on a substrate, so that with the narrow gaps their affinities came out 0.4 to 0.6 eV too large, while wide-gap BN's ionisation energy was 1.5 eV too small. Those tests were all without HSE06."}, "notes": ["A layer's two faces differ, and the crystal's layers all point one way, so the free layer's energy includes that of the field across it, which the crystal lacks.", "The layer is polar, so its ionisation energies and affinities are for its lower face and then its upper one, by the heights in its structure.", "The layer's other figures leave out spin–orbit coupling.", "The shortest contact between the crystal's layers is S–Br.", "The layer was relaxed with about 14 Å of vacuum between its images, keeping its symmetry, and wasn't tested for distortions or unstable vibrations. Its cell is converged to about 0.3% by its stress, with any steps made between relaxations in fixed cells.", "The space group and the ground state are the bulk crystal's, as are the sizes of the errors in the later notes, though their warnings about the method hold for the layer too."], "caution": "Some of these results are doubtful; see the notes after them.", "structure": {"free_layer": {"layer_group_in_its_standard_setting": "p3m1", "cell": {"a": 7.301, "b": 7.301, "gamma": 120.0}, "columns": ["element", "x", "y", "height_Å"], "atoms": [["Nb", 0.2651, 0.1326, 0.005], ["Nb", 0.8674, 0.1326, 0.005], ["Nb", 0.8674, 0.7349, 0.005], ["S", 0.0, 0.0, -1.696], ["I", 0.0059, 0.5029, -1.626], ["I", 0.4971, 0.5029, -1.626], ["I", 0.4971, 0.9941, -1.626], ["Br", 0.168, 0.336, 1.696], ["Br", 0.168, 0.832, 1.696], ["Br", 0.664, 0.832, 1.696], ["Cl", 0.6667, 0.3333, 1.173]], "relaxed_in": "r²SCAN+rVV10"}, "bulk_crystal": {"cell": {"a": 7.301, "c": 6.553}, "sites": [["Nb", "3d", 0.1325, 0.8675, 0], ["S", "1a", 0, 0, 0.2601], ["I", "3d", 0.5026, 0.4974, 0.2486], ["Br", "3d", 0.8321, 0.1679, 0.7434], ["Cl", "1b", "1/3", "2/3", 0.8202]], "relaxed_in": "r²SCAN+rVV10", "starting_structure": "a calculated one from the Open Quantum Materials Database"}}, "values": {"exfoliation_energy_meV_per_Å2": 16.1, "exfoliation_energy_meV_per_atom": 68, "layer_band_gap_eV": 1.04, "layer_gap_is_direct": null, "layer_least_direct_gap_eV": 1.07, "layer_least_direct_gap_at": "a point 0.4 of the way from Γ to K", "layer_band_gap_hse06_eV": 1.62, "layer_band_gap_with_spin_orbit_eV": 0.93, "layer_ionisation_energy_eV": [5.79, 5.37], "layer_electron_affinity_eV": [4.75, 4.33], "layer_step_in_vacuum_level_eV": 0.43, "layer_magnetic_order": "none", "layer_thickness_between_outermost_nuclei_Å": 3.39, "layer_strain_when_freed_percent": 0.0, "layer_spacing_in_the_crystal_Å": 6.55, "shortest_contact_between_layers_Å": 3.81}, "ground_state": {"method": "r²SCAN+rVV10", "program": "dft", "energy_above_hull_meV_per_atom": 32, "magnetic_order": "none"}, "notes_on_the_results": {"notes": ["The layer's gap comes out indirect, with its valence top at a point 0.5 of the way from Γ to K and its conduction bottom at M, but by under 0.1 eV, too little for the method to settle.", "In HSE06, by the DFT code, at the same positions and without spin–orbit coupling or a dipole correction, the layer's gap is 1.62 eV, direct or nearly so. The crystal's gap in HSE06 is 1.51 eV.", "In the DFT code's r²SCAN+rVV10, with no dipole correction, the layer's gap is 0.93 eV with spin–orbit coupling and 1.04 eV without.", "The remaining notes are on the crystal's structure and ground state.", "At its size, the gap in r²SCAN+rVV10 is typically 20 to 40% too narrow, by our tests, and can be under half the real one."]}, "run_times": {"this_property": ["r²SCAN+rVV10 single point, 6 runs (11 atoms): from 16 s (16 k-points, cell with vacuum) to 41 s (150 k-points) on 4 vCPUs, summing to 2.8 min.", "r²SCAN+rVV10 single point, 4 runs (11 atoms, 150 k-points): 14 to 22 s each on 16 vCPUs (Intel Xeon), summing to 71 s.", "r²SCAN+rVV10 relaxation in a fixed cell, 2 runs (11 atoms, 25 k-points, cell with vacuum): 6 s (5 steps) and 15 s (4 steps) on 16 vCPUs.", "r²SCAN+rVV10 single point with band energies, 2 runs (11 atoms, 16 k-points, bands at 14 k-points, cell with vacuum): 48 to 50 s each on 4 vCPUs (Intel Xeon).", "r²SCAN+rVV10 single point with band energies, 2 runs (11 atoms, 16 k-points, bands at 25 k-points, cell with vacuum): 17 to 20 s each on 16 vCPUs (Intel Xeon).", "HSE06 single point with band energies (11 atoms, 36 k-points, bands at 3 k-points, cell with vacuum): 72 s on 32 vCPUs (Intel Xeon).", "HSE06 single point with band energies (11 atoms, 4×4×4 k-mesh, bands at 2 k-points): 27 s on 16 vCPUs (AMD EPYC).", "r²SCAN+rVV10+SOC single point with band energies, 2 runs (11 atoms, 9 k-points, cell with vacuum): 26 s (with a search for the band edges over many further k-points) and 29 s (bands at 11 k-points) on 16 vCPUs (Intel Xeon).", "Together these used 1.9 vCPU-hours."]}}